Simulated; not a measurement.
{"formula": "Ba4NBr3", "space_group": "Pmn2_1", "property": "relaxed structure and formation energy", "method": {"name": "r²SCAN+rVV10", "program": "dft", "known_error": "On compounds with a large volume per atom in our tests, it missed measured formation enthalpies by 0.06 eV per atom and volumes by 1.7% on average. Its competing phases and elements may have used any of our builds. Put on one zero, their energies agreed within 0.13 meV per atom in nine of ten, but about one magnetic run in fifty ended in another state."}, "notes": ["A label such as Ba1 counts that element's sites, in the structure's order.", "The formation energy is relative to bcc Ba, N₂ molecules and solid Br₂.", "Our list of phases has no other structure of this formula, so none was compared.", "Its gap is called direct or indirect in the zone of the magnetic cell, which is twice as large as the crystal's primitive cell and folds its bands.", "r²SCAN+rVV10 can choose the wrong magnetic order, or give one to a crystal that really has none."], "structure": {"cell": {"a": 11.007, "b": 8.81, "c": 6.537}, "sites": [["Ba", "2a", 0, 0.1302, 0], ["Ba", "2a", 0, 0.8671, 0.4828], ["Ba", "4b", 0.2016, 0.7397, 0.0171], ["N", "2a", 0, 0.8546, 0.1064], ["Br", "2a", 0, 0.248, 0.4915], ["Br", "4b", 0.2426, 0.6368, 0.5158]], "relaxed_in": "r²SCAN+rVV10", "before_relaxation": {"source": "a calculated one from the Alexandria database", "space_group": "Pmn2_1", "cell": {"a": 11.086, "b": 9.103, "c": 6.741}, "sites": [["Ba", "2a", 0, 0.1174, 0], ["Ba", "2a", 0, 0.8603, 0.4746], ["Ba", "4b", 0.203, 0.7337, 0.0139], ["N", "2a", 0, 0.8459, 0.1011], ["Br", "2a", 0, 0.2236, 0.4915], ["Br", "4b", 0.2468, 0.641, 0.5111]]}}, "values": {"formation_energy_eV_per_atom": -1.669, "energy_above_hull_meV_per_atom": 37, "cohesive_energy_eV_per_atom": 3.94, "band_gap_eV": 0.64, "gap_is_direct": false, "least_direct_gap_eV": 0.85, "density_g_per_cm3": 4.21, "volume_Å3_per_atom": 39.62, "magnetic_order": "antiferromagnetic", "kind_of_order_is_decided_in_this_method": true, "net_moment_μB_per_formula_unit": 0.0, "dimensions_of_bonding": 3, "is_polar": true, "nearest_neighbours_Å": {"Ba–N": 2.46, "Ba–Br": 3.29}, "neighbours": {"Ba1": "1 N at 2.53 Å and 4 Br (1 at 3.38, 1 at 3.48 and 2 at 3.50 Å)", "Ba2": "1 N at 2.46 Å and 3 Br at 3.36 Å [BaNBr₃, with angles of 92, 94, 105 and 127°]", "Ba3": "1 N at 2.51 Å and 4 Br at 3.29 to 3.43 Å", "N": "4 Ba (1 at 2.46, 2 at 2.51 and 1 at 2.53 Å)", "Br1": "5 Ba at 3.29 to 3.48 Å", "Br2": "5 Ba at 3.36 to 3.50 Å"}, "shortest_distances_of_other_pairs_Å": {"Ba–Ba": 3.92}, "lowest_mixture_of_other_formulas": [{"formula": "Ba2NBr", "space_group": "R-3m", "share_of_atoms": 0.5, "formation_energy_eV_per_atom": -1.494, "structure_is_from": "the Materials Project"}, {"formula": "BaBr2", "space_group": "Pnma", "share_of_atoms": 0.375, "formation_energy_eV_per_atom": -2.556, "structure_is_from": "the Materials Project"}, {"formula": "Ba", "share_of_atoms": 0.125}], "energy_above_that_mixture_meV_per_atom": 37}, "notes_on_the_results": {"notes": ["DFT reaches this structure both by itself and after a learned potential has taken the relaxation's first steps. No distortion of lower symmetry was looked for, except any that an order of spins or orbitals brings, so the crystal may be unstable against one.", "The hull is built from a list of measured and predicted phases of these elements, in the same method. Most of those were relaxed by a learned potential and then loosely by DFT, which in a few left the potential's cell as it was. Unlike the crystal, the competing phases and elements weren't searched for opposed orders of spins that no one atom holds, which could lower some of them.", "Through their 1 N and 4 Br, Ba1 and Ba3 each share edges with 5 Ba, and corners with 9 Ba (Ba–N/Br–Ba 74 to 173°). Through its 1 N and 3 Br, Ba2 shares edges with 3 Ba, and corners with 9 Ba (Ba–Br–Ba 74 to 138°).", "Each spin is spread over several atoms or lies between them. The spin density's absolute value adds up to 1.45 μB per formula unit, and the moments within atomic spheres, without their signs, to 0.07. The state that counts as parallel spins has a net moment of 1.89 μB per formula unit."]}, "run_times": {"relaxation_and_ground_state": ["The learned potential PET-MAD, first guess at the structure, which DFT may not use (16 atoms): 12 s on 4 vCPUs (AMD EPYC).", "r²SCAN+rVV10 single point, 3 runs (16 atoms): from 30 s (48 k-points, light settings) to 63 s (18 k-points, spin-polarised) on 4 vCPUs (Intel Xeon), summing to 2.4 min.", "r²SCAN+rVV10 single point, 9 runs (16 atoms, 48 k-points, spin-polarised, light settings): 17 to 40 s each on 16 vCPUs (Intel Xeon), summing to 3.6 min.", "r²SCAN+rVV10 relaxation, 5 runs (16 atoms): from 35 s (144 k-points, 2 steps) to 3.2 min (60 k-points, spin-polarised, 9 steps) on 16 vCPUs (Intel Xeon), summing to 7.0 min.", "r²SCAN+rVV10 single point, 27 runs (spin-polarised): from 17 s (16 atoms, 24 k-points, light settings) to 3.5 min (32 atoms, 80 k-points) on 16 vCPUs (Intel Xeon), summing to 27 min.", "r²SCAN+rVV10 relaxation, 2 runs (32 atoms, spin-polarised): 4.3 min (96 k-points, 2 steps) and 8.6 min (36 k-points, 8 steps) on 16 vCPUs (Intel Xeon).", "r²SCAN+rVV10 single point with band energies, 3 runs (32 atoms, 96 k-points, spin-polarised): from 5.9 min (bands at 79 k-points) to 15 min (bands at 67 k-points) on 16 vCPUs (Intel Xeon), summing to 27 min.", "Together these used 21 vCPU-hours."]}}